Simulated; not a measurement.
{"formula": "V5Ge3", "space_group": "I4/mcm", "property": "relaxed structure and ground state", "method": {"name": "optB88-vdW", "program": "VASP 6.6.1", "in_general": "The crystal is relaxed with density functional theory in VASP, a plane-wave PAW code, using optB88-vdW, a nonlocal van der Waals functional, with spin. DFT starts from a learned potential's guess (PET-MAD or PET-OMat) where that lies near the starting structure, and from the starting structure too where the guess goes far. A few collinear magnetic orders are tried wherever a moment survives, and the relaxation keeps the starting symmetry unless such an order lowers it. All this is at 0 K, for perfectly ordered crystals, without zero-point energy, spin–orbit coupling or a Hubbard U. VASP gives the energies, forces and stresses, and our own optimiser moves the atoms and the cell, with the stress corrected for the finite cutoff."}, "structure": {"cell": {"a": 9.564, "c": 4.832}, "sites": [["V", "4b", 0, 0.5, 0.25], ["V", "16k", 0.0757, 0.2294, 0], ["Ge", "4a", 0, 0, 0.25], ["Ge", "8h", 0.1657, 0.6657, 0]], "relaxed_in": "optB88-vdW", "starting_structure": "a calculated one from the Materials Project", "before_relaxation": {"space_group": "I4/mcm", "cell": {"a": 9.576, "c": 4.853}, "sites": [["V", "4b", 0, 0.5, 0.25], ["V", "16k", 0.0749, 0.2286, 0], ["Ge", "4a", 0, 0, 0.25], ["Ge", "8h", 0.1664, 0.6664, 0]]}}, "values": {"volume_Å3_per_atom": 13.81, "density_g_per_cm3": 7.1, "formation_energy_eV_per_atom": -0.334, "band_gap_eV": 0.0, "magnetic_order": "none"}, "notes_on_the_results": {"notes": ["Relaxed V₅Ge₃: space group I4/mcm, 16 atoms in the primitive cell, 13.81 Å³ per atom, 7.10 g/cm³", "Neighbours: V1 has 10 V (2 at 2.42 and 8 at 2.95 Å) and 4 Ge at 2.55 Å. V2 has 6 Ge at 2.52 to 2.75 Å and 9 V at 2.64 to 3.27 Å. Ge1 has 2 Ge at 2.42 Å and 8 V at 2.61 Å. Ge2 has 10 V (2 at 2.52, 4 at 2.55 and 4 at 2.75 Å).", "Formation energy: −0.334 eV per atom, from bcc V (space group Im-3m) and Ge (space group Fd-3m).", "Magnetism: no moments. No lower state came from starting with parallel or opposed spins.", "Band gap (optB88-vdW): none, so it is a metal. The density of states at the Fermi level, averaged over about 0.1 eV, is 0.64 per eV per atom."]}, "run_times": {"this_calculation": ["VASP, optB88-vdW single point, 16 runs: from 67 s (16 atoms, 24 k-points, spin-polarised, light settings) to 16 min (32 atoms, 80 k-points, spin-polarised, light settings) on 32 vCPUs, summing to 98 min.", "The learned potential PET-OMat, finite-difference Hessian to precondition DFT's relaxation (16 atoms): 13 s on 4 vCPUs (Intel Xeon).", "VASP, optB88-vdW relaxation (16 atoms, 81 k-points, 4 steps): 5.4 min on 32 vCPUs (AMD EPYC).", "VASP, optB88-vdW single point with band energies (16 atoms, 192 k-points, bands at 82 k-points): 7.5 min on 32 vCPUs (Intel Xeon).", "Together these used 59 vCPU-hours."]}}